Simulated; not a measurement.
{"formula": "CaMg2MnH8", "space_group": "P-3m1", "property": "refractive index and optical absorption", "method": {"name": "r²SCAN by independent particles, moved to HSE06's gap, without excitons, local fields, phonons or spin–orbit coupling", "program": "dft", "known_error": "We have no test on magnets, and in our tests on 54 other crystals with direct gaps over 1.2 eV, it missed the refractive index measured below the gap by 3% on average."}, "notes": ["HSE06 can hold up moments and open a false gap in a compound that is really a metal, as many with one d electron or a mixed valence are.", "The onsets share the error of HSE06's gap. In our tests on 44 magnetic insulators of 3d metals, HSE06 missed the measured gap, mostly an edge of absorption, by 0.7 eV on average, and was usually too wide.", "The remaining notes are on the crystal's structure and ground state.", "r²SCAN can choose the wrong magnetic order, or give one to a crystal that really has none."], "caution": "Some of these results are doubtful; see the notes after them.", "values": {"refractive_index_at_long_wavelengths": 2.04, "electronic_permittivity": 4.15, "refractive_index_at_589_nm": 2.14, "refractive_index_at_589_nm_by_polarisation": {"across c": 2.19, "along c": 2.04}, "birefringence_at_long_wavelengths": 0.077, "birefringence_at_589_nm": 0.145, "abbe_number": null, "onset_of_direct_absorption_at_1_per_μm_eV": 2.79, "onset_above_band_gap_eV": 0.51, "onset_of_direct_absorption_at_10_per_μm_eV": 2.81, "direct_absorption_at_589_nm_per_μm": 0, "efficiency_of_an_ideal_solar_cell_0.5_μm_thick_by_direct_absorption_percent": 5.4}, "structure": {"cell": {"a": 4.523, "c": 6.156}, "sites": [["Ca", "1a", 0, 0, 0], ["Mg", "2d", "1/3", "2/3", 0.3685], ["Mn", "1b", 0, 0, 0.5], ["H", "2d", "1/3", "2/3", 0.063], ["H", "6i", 0.168, 0.832, 0.6496]], "relaxed_in": "r²SCAN", "starting_structure": "a calculated one, made by putting other elements into a structure from the Materials Project or the Crystallography Open Database and relaxing it with the learned potential PET-OMat"}, "ground_state": {"method": "r²SCAN", "program": "dft", "energy_above_hull_meV_per_atom": 26, "magnetic_order": "antiferromagnetic", "kind_of_order_is_decided_in_this_method": false}, "notes_on_the_results": {"notes": ["Every transition is moved up by 1.78 eV, which makes the least direct gap 2.79 eV, as in HSE06. The band gap in HSE06 is 2.29 eV, and without phonons nothing is absorbed between the two.", "The transition across r²SCAN's least direct gap is weak: its Kane energy 2|p|²/m is 0.01 eV, as a mean over polarisations (0.02 across c and 0.00 along c). No transition at that point up to 3.0 eV higher has a mean Kane energy of 1 eV. But absorption is strong just above that gap, so the transition across the least direct gap doesn't describe the edge.", "Some polarisation reaches 1 per μm at 2.79 eV, and at 2.93 eV all of them do, a spread of 0.13 eV. By axis, it is first reached at 2.79 eV across c and 2.93 eV along c.", "Up to 10 eV, the mean ε₂, smoothed by 0.1 eV, has peaks of 2.6 at 2.9 eV, 0.66 at 4.6 eV, 5.9 at 7.6 eV and 7.1 at 8.4 eV.", "The mean index rises by 0.1565 from 656 to 486 nm, for an Abbe number of 7.3, which doesn't count, since with phonons the crystal would absorb some of that light across its indirect gap.", "Sunlight (AM1.5G) offers 9.2 mA/cm² above the band gap of 2.29 eV, of which a film 500 nm thick on a mirror, with no reflection at its front, absorbs 3.0 by direct transitions. With only the radiative loss of a perfect absorber with that gap, a film's efficiency would be 5.4%. With so indirect a gap a real film also absorbs with a phonon's help, as silicon does, and could be far more efficient. That is as uncertain as the absorption near the edge.", "The shift exceeds the gap that it corrects, so the strength of the absorption near the edge is uncertain. Where that absorption is strong, the index is uncertain too, even at long wavelengths. In a magnet one shift for all transitions is crude, and those within an ion's own shell, which colour many such crystals, are missing.", "The remaining notes are on the crystal's structure and ground state.", "The magnetic order is undecided, since the lowest states are too close to rank with confidence.", "The gap depends on the order: in r²SCAN and on the same k-points, another state, with a net moment of 1.0 μB per formula unit, has a gap that is 0.23 eV narrower.", "Without a U, the gap in r²SCAN of a compound with moments on an open d shell can be several times too narrow."]}, "run_times": {"this_property": ["HSE06 single point with band energies (24 atoms, 50 k-points, bands at 5 k-points, spin-polarised): 20 s on 16 vCPUs (AMD EPYC).", "r²SCAN single point with independent-particle optics (24 atoms, 192 k-points, 129 bands, k·p interpolation between the k-points, spin-polarised): 21 s on 16 vCPUs (AMD EPYC).", "r²SCAN single point with independent-particle optics (24 atoms, 192 k-points, 1 k-point for the optics, 49 empty bands, spin-polarised): 13 s on 16 vCPUs (Intel Xeon).", "Together these used 14 vCPU-minutes."]}}